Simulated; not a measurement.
{"reaction": "Mo(NMe2)4 → MoH(NMe2)3 + MeN=CH2", "what": "β-Hydride elimination from NMe2 in tetrakis(dimethylamido)molybdenum, in the gas", "ligands": {"NMe2": "dimethylamido"}, "about": "Each species is calculated as one uncharged molecule in vacuum, in its lowest form found, whatever its form in a real solid, liquid or vapour. Molecules are chosen to fill series, and some have never been made.", "series": ["β-Hydride elimination from NMe2 in M(NMe2)4, in the gas", "β-Hydride elimination from X in MoX4, in the gas"], "method": {"program": "The DFT code, in Gaussian basis sets, with all electrons and scalar relativity (X2C).", "structures": "Shapes, conformers and spins were searched with the learned potential OrbMol-v2. The lowest few of each spin were then relaxed in PBE0-D3(BJ), which also gave the harmonic vibrations. That used x2c-TZVPPall on C and H, and the energies' basis on other atoms.", "energies": "Single points on those structures, each with a search for lower electronic states, in x2c-TZVPPall (quadruple zeta from K on) with added diffuse functions, and with no counterpoise correction. Open shells are unrestricted, and so is a singlet where that lowers it. Each species has the spin that is lowest in ωB97M-V, which is the main method. ωB97M(2) is a double hybrid. Its second-order term can fail badly for a partly filled d shell, above all in the first row.", "CCSD(T)": "On restricted Hartree–Fock orbitals, in x2c-TZVPPall, plus MP2's change on going to x2c-QZVPPall with added diffuse functions. Hf to Hg instead have cc-pwCVTZ-PP and cc-pwCVQZ-PP, with core potentials. The valence is correlated, with any shells just under it, and the rest is frozen. It isn't extrapolated to a complete basis.", "thermal_terms": "An ideal gas at 1 bar, of rigid rotors with PBE0-D3(BJ)'s unscaled harmonic vibrations. The entropy of modes under about 100 cm⁻¹ is damped by Grimme's formula. Only one conformer counts, so entropies and free energies of floppy molecules are rough. All the methods share these terms, and the spin–orbit shift.", "charges_and_bond_orders": "Intrinsic charges and spin populations come from the DFT code's own form of intrinsic atomic orbitals, and bond orders are Wiberg–Mayer indices in similar orbitals.", "spin_orbit_coupling": "Its shift is that of self-consistent two-component PBE0, in a triple-zeta basis with spin–orbit core potentials on heavy atoms. A light degenerate radical has its first-order lowering instead, and a free F, Cl or Br atom has its hydride's shift plus that lowering (an atom's from the DFT code's built-in PBE atom)."}, "check_against_measurements": "This kind of step is unchecked, as the check had no such case. On 16 measured enthalpies of reductive elimination (of H2, CH4, SiH4 or a halogen, mostly from groups 13 and 14), ωB97M-V is off by a mean of 11 kJ/mol (3.7%), and passes the marks that were set beforehand.", "check_of_the_search": "Of 139 random reactions that were searched again, with 2.5 times the effort and other random starts, 0 of 263 species and 2 of 32 saddles came out over 4 kJ/mol lower. The largest fall in a barrier was 41 kJ/mol (13%). The reaction enthalpies moved by a mean of 0.1 kJ/mol (0.04%). That leaves out 1 whose repeat hadn't ended.", "doubts": ["Some of these results are doubtful; see the notes after them."], "products_less_reactants": {"enthalpy_at_298_K_kJ_per_mol": {"ωB97M-V": 176.1, "PBE0-D3(BJ)": 180.9, "r²SCAN-D4": 171.0, "ωB97M(2)": 197.4, "CCSD(T)": 181.6}, "agreement": "The 5 values agree on its sign. They span 26 kJ/mol, or 15% of ωB97M-V's.", "its_parts_kJ_per_mol": {"ωB97M-V electronic energy": 195.7, "spin–orbit shift": 0.1, "PBE0-D3(BJ) zero-point energy": -22.9, "heating to 298 K": 3.2}, "PBE0-D3(BJ)_entropy_at_298_K_J_per_mol_K": 216, "ωB97M-V_Gibbs_energy_at_1_bar_kJ_per_mol": {"298 K": 112, "500 K": 67, "700 K": 23}, "D3(BJ)_dispersion's_part_of_PBE0's_value_kJ_per_mol": 25.4}, "barrier": {"path": "One step, in the reactant's spin, in which a hydrogen moves from the ligand's β carbon to the centre, through a four-membered ring. No other mechanism was searched, and one may be faster. No saddle in the product's spin was searched, nor the crossing to it, so the real rate may be higher or lower by powers of ten.", "search": "It's the lowest found in 40 tries with the learned potential OrbMol-v2, refined in PBE0-D3(BJ). It was followed downhill to both sides in PBE0-D3(BJ) too.", "check_against_measurements": "This reaction counts as unchecked, as the check had too few cases like it. A check on 9 measured activation energies (of β-hydride elimination from alkyls of B, Al and Ga, and of the decay of SiH4, Si2H6 and GeH4) missed its marks, as only 5 gave a saddle in PBE0. With ωB97M-V added for such saddles, 9 of the same cases give one, and ωB97M-V is off by a mean of 10 kJ/mol (6.3%), and most on Si2H6, whose saddle lies under its products. Its changes between like molecules are 83% off, and too few are clear for a verdict.", "notes": ["The saddle is a singlet, and leads to products of that spin or to their complex. Reaching the triplet product needs a change of spin, and a saddle in that spin may lie lower.", "In enthalpy the saddle lies below the separate products, so parting those takes more than this barrier."], "from_the_separate_reactants_to_the_saddle_without_tunnelling": {"enthalpy_at_298_K_kJ_per_mol": {"ωB97M-V": 133.2, "PBE0-D3(BJ)": 120.5, "r²SCAN-D4": 95.2, "ωB97M(2)": 115.5, "CCSD(T)": 107.0}, "agreement": "The 5 values agree on its sign. They span 38 kJ/mol, or 29% of ωB97M-V's.", "its_parts_kJ_per_mol": {"ωB97M-V electronic energy": 144.8, "spin–orbit shift": 0.2, "PBE0-D3(BJ) zero-point energy": -9.9, "heating to 298 K": -1.8}, "PBE0-D3(BJ)_entropy_at_298_K_J_per_mol_K": 6, "ωB97M-V_Gibbs_energy_at_1_bar_kJ_per_mol": {"298 K": 131, "500 K": 130, "700 K": 129}, "D3(BJ)_dispersion's_part_of_PBE0's_value_kJ_per_mol": 2.3}, "saddle_in_PBE0-D3(BJ)": {"imaginary_wavenumber_cm⁻¹": 644, "breaking": [{"bond": "C–H", "length_Å": 1.662, "order": 0.36}, {"bond": "Mo–N", "length_Å": 1.95, "order": 0.85}], "forming": [{"bond": "Mo–H", "length_Å": 1.723, "order": 0.5}], "moving_hydrogen's_intrinsic_charge_e": -0.06, "centre's_intrinsic_charge_e": 1.15, "atoms_Å": "Mo 0.000 0.000 0.000; C -0.370 2.663 1.477; N 0.435 1.533 1.115; C 1.823 1.692 1.478; H -0.058 3.574 0.944; H -0.289 2.873 2.553; H -1.416 2.474 1.243; H 2.404 0.814 1.190; H 1.931 1.823 2.564; H 2.273 2.565 0.987; C 0.038 -1.831 2.387; N 0.714 -1.449 1.175; C 1.928 -2.197 0.997; H -0.888 -1.265 2.509; H 0.664 -1.648 3.273; H -0.220 -2.901 2.392; H 1.733 -3.274 0.866; H 2.478 -1.842 0.125; H 2.590 -2.104 1.871; C 0.225 0.947 -1.937; N 1.131 -0.051 -1.588; C 1.590 -1.050 -2.508; H -0.498 0.720 -2.728; H -0.924 1.234 -0.771; H 0.600 1.969 -1.991; H 0.779 -1.398 -3.164; H 1.984 -1.914 -1.971; H 2.389 -0.659 -3.150; C -3.011 -0.203 -0.630; N -1.744 -0.814 -0.310; C -1.852 -2.258 -0.439; H -2.947 0.879 -0.544; H -3.793 -0.560 0.055; H -3.336 -0.459 -1.648; H -0.914 -2.745 -0.180; H -2.119 -2.543 -1.465; H -2.641 -2.645 0.220"}}, "rates": {"method": "Transition-state theory for this one path, with no tunnelling or recrossing. It's capped where the step or its reverse would outrun the collisions of hard spheres 5 Å across. No saddle in the product's spin was searched, nor the crossing to it, so the real rate may be higher or lower by powers of ten. It's the forward rate alone, in the high-pressure limit, so a small molecule at a reactor's pressure can be far slower, and a surface far faster. The rates aren't checked against measurements, and an error of 10 kJ/mol changes one 8-fold at 300 °C. The methods share their entropies, whose error can be tenfold too, and isn't in the spread.", "200 °C": {"log10_of_the_rate_per_s": {"ωB97M-V": -1.4, "PBE0-D3(BJ)": 0.0, "r²SCAN-D4": 2.3, "ωB97M(2)": -0.6, "CCSD(T)": 1.1}, "spread_across_methods_in_powers_of_ten": 3.7, "in_ωB97M-V": {"set_by": "the saddle", "ΔH_kJ_per_mol": 132, "log10_of_the_prefactor_of_exp(−ΔH/RT)_per_s": 13.2}}, "300 °C": {"log10_of_the_rate_per_s": {"ωB97M-V": 1.2, "PBE0-D3(BJ)": 2.4, "r²SCAN-D4": 4.7, "ωB97M(2)": 2.9, "CCSD(T)": 3.6}, "spread_across_methods_in_powers_of_ten": 3.5, "in_ωB97M-V": {"set_by": "the saddle", "ΔH_kJ_per_mol": 132, "log10_of_the_prefactor_of_exp(−ΔH/RT)_per_s": 13.3}}, "400 °C": {"log10_of_the_rate_per_s": {"ωB97M-V": 3.1, "PBE0-D3(BJ)": 4.1, "r²SCAN-D4": 6.1, "ωB97M(2)": 4.5, "CCSD(T)": 5.1}, "spread_across_methods_in_powers_of_ten": 2.9, "in_ωB97M-V": {"set_by": "the saddle", "ΔH_kJ_per_mol": 131, "log10_of_the_prefactor_of_exp(−ΔH/RT)_per_s": 13.3}}}, "species": [{"species": "Mo(NMe2)4", "name": "tetrakis(dimethylamido)molybdenum", "formula": "C8H24MoN4", "spin": "singlet", "spins_tried": ["singlet", "triplet"], "starts_relaxed": {"by the learned potential": 66, "by DFT, until clearly higher": 3}, "in_PBE0-D3(BJ)": {"bonds_to_the_centre": [{"ligand": "NMe2", "count": 4, "distances_Å": {"Mo–N": 1.934}, "bond_order": 0.99, "relaxed_force_constant_N_per_m": 339, "ligand's_intrinsic_charge_e": -0.28}], "angles_degrees": {"N–Mo–N": [109, 110]}, "centre's_charge_e": {"intrinsic": 1.11, "Bader": 1.9}, "dipole_moment_D": 0.0, "highest_filled_level_eV": -3.98, "orbital_gap_eV": 3.64, "zero_point_energy_kJ_per_mol": 857.1, "entropy_at_298_K_J_per_mol_K": 585, "strongest_harmonic_infrared_bands_[cm⁻¹,km/mol]": [[973, 242], [984, 165], [2972, 979], [3010, 352], [3109, 153]], "atoms_Å": "Mo 0.000 0.000 0.000; C -0.675 2.126 1.977; N 0.197 1.696 0.908; C 1.407 2.483 0.855; H -1.002 3.164 1.826; H -0.179 2.082 2.957; H -1.565 1.496 2.016; H 2.061 2.119 0.060; H 1.965 2.449 1.802; H 1.183 3.540 0.649; C 0.157 -1.987 2.215; N 0.817 -1.376 1.085; C 2.239 -1.632 1.092; H -0.909 -1.752 2.205; H 0.575 -1.644 3.173; H 0.261 -3.081 2.190; H 2.447 -2.708 1.011; H 2.717 -1.133 0.247; H 2.718 -1.278 2.016; C 0.807 1.239 -2.587; N 0.858 0.075 -1.731; C 1.284 -1.101 -2.453; H 0.139 1.090 -3.448; H 0.452 2.106 -2.027; H 1.802 1.479 -2.986; H 0.631 -1.320 -3.311; H 1.284 -1.971 -1.794; H 2.303 -0.977 -2.846; C -2.850 0.606 -0.617; N -1.874 -0.397 -0.261; C -2.374 -1.734 -0.484; H -2.437 1.605 -0.468; H -3.752 0.518 0.005; H -3.170 0.519 -1.665; H -1.608 -2.472 -0.237; H -2.679 -1.893 -1.529; H -3.252 -1.938 0.144"}}, {"species": "MoH(NMe2)3", "name": "tris(dimethylamido)hydridomolybdenum", "formula": "C6H19MoN3", "spin": "triplet", "⟨S²⟩_in_ωB97M-V": 2.012, "spins_tried": ["singlet", "triplet"], "electronic_energies_of_other_low_spins_over_this_one_kJ_per_mol": {"singlet": {"ωB97M-V": 0.7, "PBE0-D3(BJ)": 10.6, "r²SCAN-D4": 13.9, "ωB97M(2)": -12.6}}, "starts_relaxed": {"by the learned potential": 74, "by DFT, until clearly higher": 4}, "in_PBE0-D3(BJ)": {"bonds_to_the_centre": [{"ligand": "H", "count": 1, "distances_Å": {"Mo–H": 1.689}, "bond_order": 0.9, "relaxed_force_constant_N_per_m": 209, "ligand's_intrinsic_charge_e": -0.19}, {"ligand": "NMe2", "count": 3, "distances_Å": {"Mo–N": 1.95}, "bond_order": 0.89, "relaxed_force_constant_N_per_m": 327, "ligand's_intrinsic_charge_e": -0.32}], "angles_degrees": {"H–Mo–N": [99], "N–Mo–N": [118]}, "centre's_charge_e": {"intrinsic": 1.15, "Bader": 1.83}, "centre's_intrinsic_spin_population": 2.06, "dipole_moment_D": 1.93, "highest_filled_level_eV": -5.58, "orbital_gap_eV": 4.51, "zero_point_energy_kJ_per_mol": 655.0, "entropy_at_298_K_J_per_mol_K": 542, "strongest_harmonic_infrared_bands_[cm⁻¹,km/mol]": [[565, 193], [978, 432], [1892, 178], [2970, 705], [3010, 246]], "atoms_Å": "Mo 0.000 0.000 0.000; H -0.149 -0.811 1.474; C 2.768 0.444 1.245; N 1.773 0.770 0.257; C 2.200 1.803 -0.652; H 3.698 0.091 0.776; H 3.024 1.320 1.859; H 2.402 -0.339 1.908; H 1.411 2.038 -1.376; H 2.439 2.737 -0.124; H 3.090 1.505 -1.224; C 0.206 -1.345 -2.583; N -0.158 -1.528 -1.201; C -0.616 -2.862 -0.914; H 0.568 -0.326 -2.761; H 1.013 -2.028 -2.885; H -0.644 -1.513 -3.260; H 0.159 -3.609 -1.138; H -0.878 -2.954 0.140; H -1.502 -3.121 -1.512; C -1.978 1.885 -1.025; N -1.535 1.192 0.157; C -2.320 1.510 1.322; H -1.904 2.976 -0.915; H -1.371 1.604 -1.895; H -3.021 1.644 -1.273; H -1.949 0.964 2.189; H -3.377 1.244 1.177; H -2.280 2.584 1.550"}}, {"species": "MeN=CH2", "name": "N-methylmethanimine", "formula": "C2H5N", "smiles": "C=NC", "spin": "singlet"}], "notes_on_the_results": {"doubts": ["ωB97M-V's barrier is 26 kJ/mol above CCSD(T)'s 119 (both electronic), so the main value is unsure.", "The methods disagree on the spin of MoH(NMe2)3: the singlet is lower in ωB97M(2). Every value is for the triplet."]}, "run_times": ["search over shapes, conformers and spins, with the learned potential OrbMol-v2, 3 runs (8 to 37 atoms): 23 to 682 s each on 4 vCPUs (AMD EPYC).", "PBE0-D3(BJ) relaxations and vibrations, in the DFT code, 2 runs (29 to 37 atoms): 632 to 1,041 s each on 16 vCPUs (AMD EPYC).", "single points in four functionals, with PBE0's charges and bond orders, in the DFT code, 4 runs (29 to 37 atoms): 94 to 852 s each on 16 vCPUs (AMD EPYC).", "PBE0-D3(BJ) relaxations and vibrations, in the DFT code (8 atoms): 34 s on 4 vCPUs (AMD EPYC).", "single points in four functionals, with PBE0's charges and bond orders, in the DFT code (8 atoms): 23 s on 4 vCPUs (AMD EPYC).", "PBE0 single points without and with spin–orbit coupling, in the DFT code, 2 runs (37 atoms): 26 to 47 s each on 16 vCPUs (AMD EPYC).", "CCSD(T) in a triple-zeta basis, and MP2 in a quadruple-zeta one, in the DFT code (37 atoms): 135 s on one H100.", "PBE0 single points without and with spin–orbit coupling, in the DFT code (29 atoms): 168 s on 8 vCPUs (AMD EPYC).", "CCSD(T) in a triple-zeta basis, and MP2 in a quadruple-zeta one, in the DFT code, 2 runs (29 to 37 atoms): 106 to 138 s each on one H200.", "PBE0 single points without and with spin–orbit coupling, in the DFT code (8 atoms): 4 s on 4 vCPUs (AMD EPYC).", "CCSD(T) in a triple-zeta basis, and MP2 in a quadruple-zeta one, in the DFT code (8 atoms): 6 s on 8 vCPUs (AMD EPYC).", "search for the saddle point, with the learned potential OrbMol-v2 (37 atoms): 1,978 s on 4 vCPUs (AMD EPYC).", "PBE0-D3(BJ) saddle search and vibrations, in the DFT code (37 atoms): 903 s on 16 vCPUs (AMD EPYC)."]}